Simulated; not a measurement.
{"formula": "Sr2NiRh3Sn4", "space_group": "P-4m2", "property": "orbital make-up of the electronic states", "method": {"name": "r²SCAN, with Löwdin's projections of the states", "program": "our DFT code", "known_error": "In our tests on 61 crystals, our DFT code and VASP agreed within 0.05 eV on a centre and 1 point on a share nine times in ten, but another choice of orbitals often changes a share by 10 to 60% of itself, and typically moves a centre by 0.1 eV, or by 0.3 for an early metal's d and 0.7 for a metal's p."}, "notes": ["Our DFT code projects the states on free atoms' orbitals, made orthogonal by Löwdin's method, and our own script averages over energy, so counts and shares are approximate.", "A shell's centre is the mean energy of the middle 80% of its filled states, over all its element's atoms, and its marks are the means around their 10% and 90% points. Its count includes its share of the bonds, so a formally empty shell has one too.", "Energies are from the Fermi level, and states are counted down to −12 eV, or −17 for Sn 5s and Sn 5p. A shell may have gaps between its marks, so its centre is a mean and needn't be a level. Weight in a distant band can pull a mark far out, and the centre too.", "Densities of states are of both spins, and are converged to about 5%, except beside narrow peaks and in dips. Those at the Fermi level are averaged over about 0.1 eV, so beside a steep edge they take in its tail.", "The rest of the states lies in shells that aren't named, such as most elements' outer s, or in no orbital, as between the atoms. Most metals' empty p shells aren't projected on, so their neighbours' counts and shares take in part of that weight.", "The empty d shell of Sr is projected on for the shares, and not for the counts.", "The d shell of Sr is wide enough to take in part of the neighbours' states, so its weight at the Fermi level can be too high.", "These states are calculated without spin–orbit coupling, which would split Sn 5p."], "values": {"filled_shells": {"Ni 3d": {"electrons_per_atom": 9.0, "centre_eV": -1.59, "lower_mark_eV": -2.6, "upper_mark_eV": -0.8}, "Rh 4d": {"electrons_per_atom": 8.6, "centre_eV": -2.32, "lower_mark_eV": -3.9, "upper_mark_eV": -1.0}, "Sn 5s": {"electrons_per_atom": 1.5, "centre_eV": -7.77, "lower_mark_eV": -9.3, "upper_mark_eV": -3.7}, "Sn 5p": {"electrons_per_atom": 2.9, "centre_eV": -2.97, "lower_mark_eV": -5.2, "upper_mark_eV": -0.6}}, "states_at_the_fermi_level_per_eV_per_atom": 0.67, "mean_states_per_eV_per_atom_in_ranges_from_the_fermi_level": {"−1.5 to 0 eV": 0.81, "−0.3 to 0 eV": 0.71, "0 to 0.3 eV": 0.59, "0 to 1.5 eV": 0.47}, "shares_at_the_fermi_level_percent": {"Rh 4d": 33, "Sn 5p": 30, "Sr 4d": 14, "Ni 3d": 13, "Sn 5s": 4, "the rest": 7}, "states_at_the_fermi_level_per_eV_per_atom_of_its_element": {"Sr 4d": 0.46, "Ni 3d": 0.87, "Rh 4d": 0.74, "Sn 5s": 0.063, "Sn 5p": 0.5}}, "structure": {"cell": {"a": 4.59, "c": 10.458}, "sites": [["Sr", "2g", 0, 0.5, 0.2412], ["Ni", "1a", 0, 0, 0], ["Rh", "1b", 0.5, 0.5, 0], ["Rh", "2g", 0, 0.5, 0.6301], ["Sn", "1c", 0.5, 0.5, 0.5], ["Sn", "1d", 0, 0, 0.5], ["Sn", "2g", 0, 0.5, 0.8828]], "relaxed_in": "r²SCAN", "starting_structure": "a calculated one from the Alexandria database"}, "ground_state": {"method": "r²SCAN", "program": "our DFT code", "energy_above_hull_meV_per_atom": 36, "magnetic_order": "none"}, "notes_on_the_results": {"notes": ["Within 1.5 eV of the Fermi level the density of states, per eV and atom and averaged over about 0.1 eV, is highest (1.95) at −1.40 eV. It stays above half of that from −2.23 to −1.23 eV, which reaches beyond those 1.5 eV. Within 1.5 eV of the Fermi level it is lowest (0.36) at +1.45 eV."]}, "run_times": {"this_property": ["Our DFT code, r²SCAN single point with density of states, 2 runs (10 atoms, 256 k-points, 1,372-point k-mesh for the density of states): 37 to 43 s each on 16 vCPUs (AMD EPYC).", "Of these, the runs added for the analysis of the shells (methods run: r²SCAN) used 11 vCPU-minutes.", "Of these, the runs added for the analysis of the Fermi level (methods run: r²SCAN) used 9.9 vCPU-minutes.", "A calculation may also rest on runs that weren't added for it."]}}